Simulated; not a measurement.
{"formula": "Li2Ba2US5", "space_group": "C2/m", "property": "lattice thermal conductivity", "of": {"temperature_K": 300}, "method": {"name": "the phonons' Boltzmann equation with three-phonon, four-phonon and isotope scattering but none by spins, and wave-like tunnelling between branches, on forces from r²SCAN", "program": "The DFT code, phono3py 4.13 and FourPhonon 1.3, with our own scripts for the force constants", "known_error": "In our test of r²SCAN near 300 K on 44 crystals that are bonded in three dimensions, it lay typically 13% above single crystals' measured values and 50% above polycrystals', and one in ten was off by a factor of 2. None of those was a metal or a magnet, or held hydrogen."}, "notes": ["The crystal is taken as perfectly ordered, and any mixing of its elements on one kind of site, as in a solid solution, would usually lower the conductivity, and greatly if their masses differ widely.", "The conductivity is a mean over directions, for the perfect lattice as it is at 0 K, whether or not that survives to this temperature.", "The force constants were fitted to the forces in 70 randomly displaced supercells, with Born charges found by perturbation theory with PBEsol+U, on the crystal as relaxed in that, with a U of 4 eV on uranium.", "The forces are those of the antiferromagnetic state that was calculated, at 0 K. Heat that the spins carry is left out, and so is their scattering of phonons. That scattering would lower the lattice's part, above all where the spins are disordered. In our test at 300 K, MnF₂, MnO and MnTe, and NiO and Fe₂O₃ with a U, came out at 0.7 to 1.4 times their measured conductivities, but Cr₂O₃ at 3.4 times.", "The strongest bonds set the cubic forces' share, which says little of a loosely held atom.", "The carriers' medians are weighted by the heat that each mode carries, and that of the free path needn't be the product of the other two. These medians follow whichever modes still carry the heat, so more scattering can raise them.", "The carriers' speed along a direction is only its part that way, and the figures that name no direction are of the mean.", "Branches are counted from the lowest at each wavevector.", "The phonons' mesh has 1,050 wavevectors, and a listed mode's share of the heat is that of all its equivalent wavevectors together. The modes nearest Γ also stand for the longer waves that the mesh misses, so their shares, and those of the lowest frequencies, depend on the mesh.", "Tunnelling between branches is in the conductivity, and is left out of the shares of the heat and of the medians.", "The heat capacity and the diffusivity too are the vibrations' alone.", "Wavevectors q are in the reciprocal axes of the conventional cell.", "The vibrations are calculated without spin–orbit coupling, which can shift them with such heavy atoms.", "The remaining notes are on the crystal's structure and ground state.", "A partly filled 5f shell has several states in r²SCAN, and a calculation can end in one that is up to 0.1 eV per atom above the lowest, with another gap and another ranking of the magnetic orders.", "The ground state's moments on uranium are the spins alone, without the orbital moments that spin–orbit coupling brings. The real moments on uranium, and their order, may be quite different, or they may vanish.", "r²SCAN puts the filled 5f levels of uranium too high and the empty ones too low, so the real gap may be much wider than r²SCAN's.", "With spin–orbit coupling a gap in r²SCAN is usually too narrow, so it needn't be nearer the real one than the gap without.", "r²SCAN can choose the wrong magnetic order, or give one to a crystal that really has none."], "caution": "The crystal's structure or ground state is in some doubt; see the notes after the results.", "structure": {"cell": {"a": 13.725, "b": 4.187, "c": 9.732, "beta": 118.3}, "sites": [["Li", "4i", 0.4287, 0, 0.6754], ["Ba", "4i", 0.1712, 0, 0.7167], ["U", "2a", 0, 0, 0], ["S", "2d", 0, 0.5, 0.5], ["S", "4i", 0.1543, 0, 0.2969], ["S", "4i", 0.395, 0, 0.0651]], "relaxed_in": "r²SCAN", "starting_structure": "a guess, made by putting other elements into another crystal's structure, and relaxing or resizing it with learned potentials"}, "values": {"conductivity_W_per_m_K": 2.7, "conductivity_by_axis_W_per_m_K": {"a": 2.3, "b": 4.1, "c": 1.6}, "principal_conductivities_W_per_m_K": [1.6, 2.4, 4.1], "isotopically_pure_conductivity_W_per_m_K": 2.7, "conductivity_in_100_nm_grains_W_per_m_K": 1.8, "conductivity_by_axis_within_one_100_nm_grain_W_per_m_K": {"a": 1.4, "b": 2.9, "c": 1.1}, "frequency_below_which_heat_is_carried_in_100_nm_grains_cm-1": {"50%": 51, "90%": 161}, "percent_of_heat_by_the_lowest_three_branches_in_100_nm_grains": 62, "lattice_thermal_diffusivity_mm2_per_s": 1.7, "isochoric_heat_capacity_MJ_per_m3_K": 1.54, "heat_carriers": {"median_free_path_nm": 34, "median_speed_km_per_s": 2.0, "median_lifetime_ps": 16, "percent_of_heat_capacity_that_carries_half_the_heat": 1.0}, "heat_carriers_along_the_best_direction": {"median_speed_km_per_s": 1.8, "median_lifetime_ps": 12, "percent_of_heat_capacity_that_carries_half_the_heat": 0.87}, "heat_carriers_along_the_worst_direction": {"median_speed_km_per_s": 1.2, "median_lifetime_ps": 19, "percent_of_heat_capacity_that_carries_half_the_heat": 0.35}, "frequency_below_which_heat_is_carried_cm-1": {"50%": 41, "90%": 97}, "percent_of_heat_by_frequency_cm-1": {"0 to 20": 17, "20 to 40": 32, "40 to 60": 23, "60 to 80": 12, "80 to 100": 6, "100 to 120": 2, "120 to 140": 0, "140 to 160": 1, "160 to 180": 2, "over 180": 5}, "percent_of_heat_by_branch": {"1": 21, "2": 24, "3": 28, "4": 4, "5": 5, "6": 4, "7 to 30": 14}, "modes_that_carry_the_most_heat": [{"branch": 3, "at": "q = (0, 1/15, 0)", "equivalent_wavevectors": 2, "frequency_cm-1": 24, "speed_km_per_s": 4.5, "lifetime_ps": 70, "percent_of_heat": 3.4}, {"branch": 1, "at": "q = (1/5, 0, −1/7)", "equivalent_wavevectors": 2, "frequency_cm-1": 11, "speed_km_per_s": 2.0, "lifetime_ps": 250, "percent_of_heat": 2.2}, {"branch": 3, "at": "q = (1/5, 0, 0)", "equivalent_wavevectors": 2, "frequency_cm-1": 21, "speed_km_per_s": 3.8, "lifetime_ps": 67, "percent_of_heat": 2.1}, {"branch": 3, "at": "q = (0, 1/15, 1/7)", "equivalent_wavevectors": 4, "frequency_cm-1": 32, "speed_km_per_s": 4.1, "lifetime_ps": 32, "percent_of_heat": 2.1}, {"branch": 3, "at": "q = (1/5, 0, −1/7)", "equivalent_wavevectors": 2, "frequency_cm-1": 20, "speed_km_per_s": 3.3, "lifetime_ps": 80, "percent_of_heat": 2.0}, {"branch": 3, "at": "q = (0, 0, 1/7)", "equivalent_wavevectors": 2, "frequency_cm-1": 19, "speed_km_per_s": 3.5, "lifetime_ps": 58, "percent_of_heat": 1.6}, {"branch": 1, "at": "q = (1/5, 1/15, −1/7)", "equivalent_wavevectors": 4, "frequency_cm-1": 17, "speed_km_per_s": 2.0, "lifetime_ps": 90, "percent_of_heat": 1.4}, {"branch": 3, "at": "q = (1/5, 1/15, 0)", "equivalent_wavevectors": 4, "frequency_cm-1": 34, "speed_km_per_s": 4.2, "lifetime_ps": 20, "percent_of_heat": 1.4}], "heat_capacity_weighted_anharmonic_linewidth_percent_of_frequency": 2.2, "cubic_forces_at_classical_thermal_displacements_percent_of_harmonic": 20, "four_phonon_percent_of_heat_carrying_phonons_scattering": 6, "tunnelling_percent_of_conductivity": 4}, "ground_state": {"method": "r²SCAN", "program": "dft", "energy_above_hull_meV_per_atom": 0, "magnetic_order": "antiferromagnetic", "kind_of_order_is_decided_in_this_method": false}, "notes_on_the_results": {"notes": ["The direction of the lowest principal value lies 14° from c.", "The conductivity would be 7% higher without four-phonon scattering, and 1% lower in the relaxation-time approximation.", "Our own correction for the longest sound waves, which phono3py's mesh samples poorly, gives 12% of the conductivity.", "The grains' walls are taken to scatter every phonon. The conductivity in grains includes 0.12 W/(m K) of tunnelling, which was calculated again with the walls' scattering added to the modes' widths. The values by axis within one grain include tunnelling.", "Tunnelling isn't calculated again for the mean values without four-phonon scattering and with one isotope of each element, but is held at 0.12 W/(m K).", "By the fitted force constants, the lowest optical mode at Γ is 55 cm⁻¹, moving the atoms mostly along c, with 88% of its kinetic energy on Ba; and the lowest mode of the waves that double the cell, at q = (0, 0, 1/2), is 27 cm⁻¹, moving the atoms mostly along a, with 49% of its kinetic energy on Ba, 33% on U and 16% on S. Under 40 cm⁻¹ the fit can be off by tens of cm⁻¹, and can hide a weak instability. A mode can be low because its atoms are heavy, so these shares needn't show which atom is held most loosely.", "A separate calculation of its harmonic spectrum, by frozen waves, found no imaginary mode at its own wavevectors.", "The remaining notes are on the crystal's structure and ground state.", "The magnetic order is undecided, since the lowest states are too close to rank with confidence."]}, "run_times": {"this_property": ["Drawing of randomly displaced supercells: 2 s on 4 vCPUs (AMD EPYC).", "r²SCAN single point, 74 runs (spin-polarised): from 32 s (60 atoms, 4 k-points) to 19 min (100 atoms, 16 k-points) on 16 vCPUs, summing to 4.2 h.", "PBEsol+U single point, 4 runs (20 atoms, spin-polarised): from 14 s (18 k-points, light settings) to 2.4 min (24 k-points) on 4 vCPUs (Intel Xeon), summing to 3.7 min.", "PBEsol+U search for the lowest filling of the orbitals, 2 runs (20 atoms, spin-polarised, light settings): 21 s (8 k-points) and 6.6 min (12 k-points) on 4 vCPUs (Intel Xeon).", "PBEsol+U relaxation, 3 runs (20 atoms, spin-polarised): from 67 s (108 k-points, 2 steps) to 1.9 min (24 k-points, 6 steps) on 16 vCPUs, summing to 4.4 min.", "PBEsol+U single point with band energies, 2 runs (20 atoms, 108 k-points, spin-polarised): 25 s (bands at 78 k-points) and 46 s (bands at 30 k-points) on 16 vCPUs.", "PBEsol+U DFPT permittivity and Born charges with their ground state (20 atoms, 40 k-points, 384-point k-mesh for the field's response in a reduced basis, spin-polarised): 12 min on 32 vCPUs (Intel Xeon).", "phono3py and FourPhonon, phonon Boltzmann transport with three-phonon scattering and randomly sampled four-phonon processes, after a fit of force constants to given forces (10 atoms, 1,050 three-phonon q-points): 5.4 min on 16 vCPUs (AMD EPYC).", "Together these used 76 vCPU-hours."]}}